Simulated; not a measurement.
{"subject": "MgZnO₂ with Cl on 1.56% of the O sites (6.6×10²⁰ cm⁻³)", "series": ["Dopants on 1.56% of the O sites of MgZnO₂ (6.6×10²⁰ cm⁻³)", "Cl on O in MgZnO₂"], "host": {"name": "MgZnO₂", "space_group": "Pmc2_1", "conventional_vectors_ang": {"a": [-3.265, 0.0, 0.0], "b": [0.0, 5.614, 0.0], "c": [0.0, 0.0, -5.153]}, "about": "Its lattice was relaxed beforehand in our DFT code, with r²SCAN. It's an ordered model of an alloy whose real crystals are usually disordered.", "conduction_edge_at": "Γ", "valence_edge_at": "Γ"}, "cell": {"about": "One neutral dopant in a periodic cell with the undoped lattice, so the dopants form an ordered array, all of them substitutional, with no pairs, clusters or compensating defects. It doesn't show whether so much can be dissolved, or how much of it would be active in a real sample. In particular, one neutral dopant can't form a negative DX centre by taking another's electron.", "formula": "Mg32Zn32O63Cl", "nearest_dopants_apart_ang": 12.2, "vectors_ang": [[6.529, 0.0, 10.305], [6.529, 0.0, -10.305], [6.529, 11.228, 0.0]]}, "structure": {"method": "r²SCAN in VASP 6.6.1 (our patched build), on a k-mesh of 3×3×3, through Γ, with our own optimiser. PBEsol first relaxed 12 starts with no symmetry in a cell of 64 atoms: the dopant on each of the 2 distinct sites, and on the best one or two, with its neighbours moved out or in, with a bond broken in either of two ways, and shaken. r²SCAN then relaxed the lowest few there, each with the symmetry that it nearly had, and the best once more with no symmetry and a bond stretched. The lowest, and up to three others that might be lower at this concentration, were then relaxed in this cell. A form with less symmetry is taken only if it's lower by about 0.03 eV. In r²SCAN, a dopant whose valence differs from the replaced atom's began with a moment, and unless one is given lost it, or was lower without it. A hybrid's own relaxation, which wasn't run, might trap a carrier that this leaves free.", "site": "O 2a, beside 2 Mg and 2 Zn", "point_group": "m", "keeps_the_site's_symmetry": true, "dopant's_move_ang": 0.13, "bonds_ang": ["Mg 2.385", "Zn 2.388", "Zn 2.388", "Mg 2.515"], "the_replaced_atom's_bonds_ang": ["Mg 1.967", "Mg 1.973", "Zn 1.983", "Zn 1.983"], "atoms_near_the_dopant_ang": ["Cl 0.000 0.000 0.000", "Mg 0.000 -2.233 -0.838", "Zn -1.947 1.098 -0.842", "Zn 1.947 1.098 -0.842", "Mg 0.000 0.001 2.515", "O -1.689 0.940 2.500", "O 1.690 0.940 2.500", "O 0.000 -1.939 2.553", "O 1.654 2.853 -0.133", "O -1.654 2.853 -0.133", "Mg 0.000 0.002 -3.304", "O -1.660 -2.854 -0.122", "O 1.660 -2.854 -0.122", "O 0.000 -1.885 -2.735", "O 3.325 -0.034 -0.131", "O -3.325 -0.034 -0.131", "O 1.647 0.921 -2.745", "O -1.647 0.921 -2.745", "Zn -1.636 2.801 1.866", "Zn 1.636 2.801 1.866", "Zn -1.628 -2.829 1.871", "Zn 1.628 -2.829 1.871", "Mg -3.278 0.008 1.848", "Mg 3.278 0.008 1.848", "Mg 0.000 3.718 -0.734", "Mg -3.270 -1.917 -0.714", "Mg 3.270 -1.917 -0.714"], "other_forms": [{"energy_over_it_eV": 0.27, "site": "O 2b, beside 2 Mg and 2 Zn", "point_group": "m", "keeps_the_site's_symmetry": true, "dopant's_move_ang": 0.08, "bonds_ang": ["Mg 2.357", "Mg 2.357", "Zn 2.367", "Zn 2.435"]}], "notes": ["Another site or form lies close, and the other methods might prefer it."]}, "lattice_strain": {"method": "r²SCAN in VASP 6.6.1 (our patched build): the doped cell's stress, less the undoped cell's and corrected for the plane waves' cutoff and the forces left on its atoms, over the host's stiffness. This is the strain that would free the cell, to first order, averaged over the dopant's orientations. It includes the free carriers' own effect. The bands below are at the undoped lattice, and the gap's further change is the undoped host's under this strain, in r²SCAN.", "known_error": "Against measured lattices, for 17 dopants in Si, Ge, diamond, GaAs, GaSb and two oxides, the median error in the strain over the dopants' density was 0.25 Å³, or 9%, with every sign right, which passed our check. In those oxides, Nb's in SrTiO₃ was 1% too large, and Sn's in In₂O₃ 37% too small. It has no layered host.", "mean_linear_strain_percent": 0.387, "by_axis_percent": {"along a": 0.399, "along b": 0.476, "along c": 0.288}, "linear_strain_over_the_dopants'_density_ang3": 5.85, "gap's_further_change_eV": -0.036}, "bands": {"method": "Each method is a self-consistent run in VASP 6.6.1 (our patched build) on the structure above, with a Gaussian smearing of 0.08 eV and no spin–orbit coupling. Our own script unfolds its orbitals by projecting them on the host's Bloch states. A doped cell's band edge is where most of the weight of the host's edge state has gone, so the dopant's own states may lie in the gap beyond it. Where the dopant splits degenerate states, an edge or valley is the mean of those that fold onto one k-point of the cell. Changes are from the same cell with no dopant, and an edge's own shift is against the mean potential at the cores of the host's atoms beyond the dopant's neighbours. A share on an atom is that of the weight within all the atoms' spheres. Carriers count as free where over half of their orbital (or 35%, if that gives a whole number of them) lies on the host's few states nearest the edge, or nearly all on its nearest dozen, and the edge itself holds some. Two filled orbitals that share one such state evenly count as one. The plane waves reach 430 eV, with the PAW files Cl_GW, Mg_GW, O_GW and Zn_GW. The undoped host's Fermi surface for that many carriers comes from fine k-meshes of its primitive cell, in the same method, at 0 K, and gives the rigid bands' values. The unfolded band's shift and slope at one pair of k-points then give the values with the dopant, and those with the same carriers in a uniform background in its place. Those points lie away from the array's Bragg planes, on HSE06's surface for the nearest of 0.5, 1, 2 or 3 carriers in the cell. An ordered array also slows an orbital just by mixing in the host's states that it folds nearby, as a random alloy wouldn't. So the slope is divided by that which the same mixture of up to 14 of the nearest would have in the rigid bands. The Fermi level and the edges keep the array's repulsion between those states, except among nearly level ones, whose mean is taken. The optical mass is ne²/ε₀ωp², with ωp unscreened, so a measured plasma edge lies lower by about √ε∞. It has no enhancement by phonons. None of these functionals has the carriers' dynamical screening, which narrows a real doped crystal's gap, and only the hybrid has part of their exchange. The absorption edge is the lowest vertical transition that the carriers don't block, whether or not it's allowed, with no excitons or band tails. The band that holds no carriers is taken to shift as its edge does. The array folds host states near the conduction edge onto each other, and the dopant's self-consistent potential mixes them. The scattering potential is the root-mean-square matrix element between those that first become nearly level, about 0.78 eV from the edge and 0.56 Å⁻¹ apart, times the cell's volume. Where a second band is nearly level at the same wavevector, the mean includes the element with it too, which may be zero by symmetry. In the Born approximation the rate of scattering between them goes as its square. It isn't a mobility, and says nothing of scattering between other states. It's left out where the dopant mixes them strongly with further levels.", "known_error": "The masses missed our check against measured plasma energies: for 10 pairs of host and dopant, HSE06's median error was 32%, and the meta-GGAs' 19 to 34%. In HSE06, Mo in In₂O₃ got no mass, and counts as a miss. P in Ge was within 1%, Sn in In₂O₃ about 10% too light, C in GaAs 45% too heavy, and Nb in SrTiO₃ 65% too light. Two labs' masses for Al in ZnO themselves differ by a factor of 1.8. The rise of the absorption edge, or of the Fermi level over the valence edge, missed our check: for 10 donors in oxides and GaN, HSE06's was always above the measured one, by a median of 0.24 eV, or 82%, and the meta-GGAs' by 0.23 to 0.29 eV. It had the right order in 39 of the 41 pairs of one lab's samples that differ by over 0.05 eV. The gap's narrowing by carriers missed our check: for Si in β-Ga₂O₃ and Zn in GaAs, HSE06 gave only about 12% of that inferred from measurements, and the meta-GGAs about 5%. In our tests on F in ZnO and Al in Si, a cutoff of 620 eV with finer grids moved the meta-GGAs' change of gap, Fermi level and mass by at most 1%. For Al in 54 atoms of Si, a finer k-mesh moved HSE06's by 3%, 1% and under 1%. The array's shape matters. For 147 dopants in two shapes of cell, scaled to one concentration, r²SCAN's change of gap differed by a median of 0.012 eV (28% of it), and for one in ten by over 0.04 eV, or more than its own size. Between two shapes of cell, for 120 donors and acceptors in r²SCAN, the dopant's effect on the Fermi level differed by a median of 0.006 eV (2% of its depth), and for one in ten by over 0.04 eV (9%). Its effect on the mass differed by under 4% of the mass for nine in ten.", "r²SCAN, a meta-GGA": {"k_mesh": "3×3×3, through Γ", "spin": "It was run without spin.", "outcome": "Each dopant gives 1 free electron to the host's conduction band, or 6.6×10²⁰ cm⁻³.", "undoped_gap_eV": 2.659, "gap_change_eV": 0.025, "conduction_edge": {"shift_eV": 0.002, "weight_kept_percent": 99, "on_the_dopant_percent": 0.7}, "valence_edge": {"shift_eV": -0.023, "weight_kept_percent": 96, "on_the_dopant_percent": 0.2, "split_between": [{"shift_eV": -0.054, "weight_percent": 31}, {"shift_eV": 0.019, "weight_percent": 60}]}, "free_electrons": {"with_the_dopant": {"fermi_level_above_the_conduction_edge_eV": 0.743, "fermi_level_above_the_valence_edge_eV": 3.426, "absorption_edge's_rise_eV": 0.772, "optical_mass_in_electron_masses": 0.442, "unscreened_plasma_energy_eV": 1.44}, "undoped_in_a_uniform_background": {"gap_change_eV": -0.014, "fermi_level_above_the_conduction_edge_eV": 0.754, "absorption_edge's_rise_eV": 0.745, "optical_mass_in_electron_masses": 0.438, "unscreened_plasma_energy_eV": 1.44}, "undoped_with_rigid_bands": {"fermi_level_above_the_conduction_edge_eV": 0.752, "absorption_edge's_rise_eV": 0.757, "optical_mass_in_electron_masses": 0.438, "optical_mass_by_axis": {"along a": 0.429, "along b": 0.448, "along c": 0.439}, "unscreened_plasma_energy_eV": 1.44, "states_at_the_fermi_level_per_eV_cm3": 1.6e+21}, "rigid_bands'_change_with_spin_orbit_coupling": {"fermi_level's_depth_eV": 0.0, "optical_mass_percent": 0}}, "band_at_the_fermi_surface": {"slope_over_the_undoped_band's": 0.99, "with_only_the_seven_nearest_put_down_to_the_array": 0.99, "with_the_array's_own_slowing": 0.99, "weight_kept_percent": 98, "on_the_dopant_percent": 0.8, "mostly_in_its_shell": "s", "on_the_replaced_atom_when_undoped_percent": 1.0}, "scattering_potential_for_electrons_eV_ang3": 47.0}, "TASK, a meta-GGA made for band gaps": {"k_mesh": "3×3×3, through Γ", "spin": "It was run without spin.", "outcome": "Each dopant gives 1 free electron to the host's conduction band, or 6.6×10²⁰ cm⁻³.", "undoped_gap_eV": 3.782, "gap_change_eV": -0.027, "conduction_edge": {"shift_eV": -0.036, "weight_kept_percent": 99, "on_the_dopant_percent": 0.7}, "valence_edge": {"shift_eV": -0.009, "weight_kept_percent": 94, "on_the_dopant_percent": 0.1, "split_between": [{"shift_eV": -0.05, "weight_percent": 33}, {"shift_eV": 0.024, "weight_percent": 58}]}, "free_electrons": {"with_the_dopant": {"fermi_level_above_the_conduction_edge_eV": 0.679, "fermi_level_above_the_valence_edge_eV": 4.433, "absorption_edge's_rise_eV": 0.656, "optical_mass_in_electron_masses": 0.462, "unscreened_plasma_energy_eV": 1.41}, "undoped_in_a_uniform_background": {"gap_change_eV": -0.048, "fermi_level_above_the_conduction_edge_eV": 0.691, "absorption_edge's_rise_eV": 0.648, "optical_mass_in_electron_masses": 0.456, "unscreened_plasma_energy_eV": 1.41}, "undoped_with_rigid_bands": {"fermi_level_above_the_conduction_edge_eV": 0.687, "absorption_edge's_rise_eV": 0.691, "optical_mass_in_electron_masses": 0.458, "optical_mass_by_axis": {"along a": 0.446, "along b": 0.473, "along c": 0.458}, "unscreened_plasma_energy_eV": 1.41, "states_at_the_fermi_level_per_eV_cm3": 1.6e+21}}, "band_at_the_fermi_surface": {"slope_over_the_undoped_band's": 0.99, "with_only_the_seven_nearest_put_down_to_the_array": 0.99, "with_the_array's_own_slowing": 0.98, "weight_kept_percent": 98, "on_the_dopant_percent": 0.8, "mostly_in_its_shell": "s", "on_the_replaced_atom_when_undoped_percent": 1.0}, "scattering_potential_for_electrons_eV_ang3": 63.0}, "LAK, a meta-GGA made for gaps and bonding": {"k_mesh": "3×3×3, through Γ", "spin": "It was run without spin.", "outcome": "Each dopant gives 1 free electron to the host's conduction band, or 6.6×10²⁰ cm⁻³.", "undoped_gap_eV": 2.854, "gap_change_eV": 0.034, "conduction_edge": {"shift_eV": 0.011, "weight_kept_percent": 99, "on_the_dopant_percent": 0.7}, "valence_edge": {"shift_eV": -0.023, "weight_kept_percent": 96, "on_the_dopant_percent": 0.1, "split_between": [{"shift_eV": -0.052, "weight_percent": 32}, {"shift_eV": 0.021, "weight_percent": 58}]}, "free_electrons": {"with_the_dopant": {"fermi_level_above_the_conduction_edge_eV": 0.73, "fermi_level_above_the_valence_edge_eV": 3.618, "absorption_edge's_rise_eV": 0.767, "optical_mass_in_electron_masses": 0.444, "unscreened_plasma_energy_eV": 1.43}, "undoped_in_a_uniform_background": {"gap_change_eV": -0.004, "fermi_level_above_the_conduction_edge_eV": 0.741, "absorption_edge's_rise_eV": 0.74, "optical_mass_in_electron_masses": 0.44, "unscreened_plasma_energy_eV": 1.44}, "undoped_with_rigid_bands": {"fermi_level_above_the_conduction_edge_eV": 0.74, "absorption_edge's_rise_eV": 0.744, "optical_mass_in_electron_masses": 0.44, "optical_mass_by_axis": {"along a": 0.431, "along b": 0.449, "along c": 0.441}, "unscreened_plasma_energy_eV": 1.44, "states_at_the_fermi_level_per_eV_cm3": 1.6e+21}}, "band_at_the_fermi_surface": {"slope_over_the_undoped_band's": 0.99, "with_only_the_seven_nearest_put_down_to_the_array": 0.99, "with_the_array's_own_slowing": 0.99, "weight_kept_percent": 98, "on_the_dopant_percent": 0.8, "mostly_in_its_shell": "s", "on_the_replaced_atom_when_undoped_percent": 1.0}, "scattering_potential_for_electrons_eV_ang3": 48.0}, "no_result": {"HSE06": "It wasn't run in this cell."}, "agreement": "The methods agree on the number of free carriers. At the undoped lattice the gap widens in r²SCAN and LAK, and narrows in TASK. Against the rigid bands', the optical mass changes by no more than 8% in r²SCAN, TASK and LAK."}, "run_times": ["PBEsol relaxation of a doped cell in VASP, 12 runs (64 atoms): 343 to 1,222 s each on 8 vCPUs (AMD EPYC, Intel Xeon).", "r²SCAN relaxation of a doped cell in VASP, 5 runs (64 to 128 atoms): 1,236 to 5,628 s each on 32 vCPUs (AMD EPYC, Intel Xeon).", "r²SCAN bands of the doped cell in VASP (128 atoms): 1,793 s on 32 vCPUs (AMD EPYC).", "r²SCAN bands of the undoped cell in VASP (128 atoms): 1,549 s on 32 vCPUs (Intel Xeon).", "r²SCAN bands of the undoped cell with carriers in a uniform background in VASP (128 atoms): 1,183 s on 32 vCPUs (AMD EPYC).", "TASK bands of the doped cell in VASP (128 atoms): 1,752 s on 32 vCPUs (Intel Xeon).", "TASK bands of the undoped cell in VASP (128 atoms): 2,037 s on 32 vCPUs (AMD EPYC).", "TASK bands of the undoped cell with carriers in a uniform background in VASP (128 atoms): 1,619 s on 32 vCPUs (AMD EPYC).", "LAK bands of the doped cell in VASP (128 atoms): 1,687 s on 32 vCPUs (AMD EPYC).", "LAK bands of the undoped cell in VASP (128 atoms): 1,264 s on 32 vCPUs (AMD EPYC).", "LAK bands of the undoped cell with carriers in a uniform background in VASP (128 atoms): 1,695 s on 32 vCPUs (Intel Xeon).", "r²SCAN stress of the doped cell in VASP (128 atoms): 1,989 s on 32 vCPUs (Intel Xeon).", "r²SCAN stress of the undoped cell in VASP (128 atoms): 3,729 s on 32 vCPUs (AMD EPYC)."]}